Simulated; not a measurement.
{"formula": "ScHf4TaGe4", "space_group": "P4/m", "property": "relaxed structure and formation energy", "method": {"name": "r²SCAN", "program": "dft", "known_error": "On alloys and other crystals with few anions or none in our tests, it missed measured formation enthalpies by 0.05 eV per atom and volumes by 1.5% on average. Its competing phases and elements may have used any of our builds. Put on one zero, their energies agreed within 0.13 meV per atom in nine of ten, but about one magnetic run in fifty ended in another state."}, "notes": ["A learned potential took the relaxation's first steps, and DFT finished it. No distortion of lower symmetry was looked for, except any that an order of spins or orbitals brings, so the crystal may be unstable against one.", "The values with spin–orbit coupling rest on a further run, with no atom moved and the spins started along c. All the others leave it out.", "The hull is built from a list of measured and predicted phases of these elements, in the same method. Most of those were relaxed by a learned potential and then loosely by DFT, which in a few left the potential's cell as it was.", "In our tests the cohesive energies of 22 transition metals missed by 0.4 eV per atom on average, and a compound carries its elements' errors in proportion.", "The states at the Fermi level are averaged over about 0.1 eV.", "Our list of phases has no other structure of this formula, so none was compared."], "caution": "Some of these results are doubtful; see the notes after them.", "values": {"formation_energy_eV_per_atom": -0.719, "energy_above_hull_meV_per_atom": 39, "cohesive_energy_eV_per_atom": 6.01, "band_gap_eV": 0.0, "states_at_fermi_level_per_eV_per_atom": 0.58, "unenhanced_sommerfeld_coefficient_mJ_per_K2_per_mol_of_atoms": 1.37, "density_g_per_cm3": 11.08, "volume_Å3_per_atom": 18.43, "magnetic_order": "ferromagnetic", "kind_of_order_is_decided_in_this_method": true, "net_moment_μB_per_formula_unit": 0.73, "formation_energy_with_spin_orbit_eV_per_atom": -0.722, "band_gap_with_spin_orbit_eV": 0.0, "states_at_fermi_level_with_spin_orbit_per_eV_per_atom": 0.64, "dimensions_of_bonding": 3, "is_polar": false, "nearest_neighbours_Å": {"Ge–Ge": 2.61, "Hf–Ge": 2.72, "Sc–Ge": 2.73, "Ta–Ge": 2.76}, "neighbours": {"Sc": "4 Ge at 2.73 Å and 8 Hf at 3.28 Å", "Hf": "6 Ge (2 at 2.72, 2 at 2.81 and 2 at 2.88 Å), 2 Ta at 3.13 Å, 2 Sc at 3.28 Å and 3 Hf (1 at 3.40 and 2 at 3.55 Å)", "Ta": "4 Ge at 2.76 Å and 8 Hf at 3.13 Å [distorted cuboctahedron]", "Ge": "1 Ge at 2.61 Å, 6 Hf (2 at 2.72, 2 at 2.81 and 2 at 2.88 Å), 1 Sc at 2.73 Å and 1 Ta at 2.76 Å"}, "shortest_distances_of_other_pairs_Å": {"Sc–Sc": 3.74, "Ta–Ta": 3.74}, "lowest_mixture_of_other_formulas": [{"formula": "Hf3Ge2", "space_group": "P4/mbm", "share_of_atoms": 0.375, "formation_energy_eV_per_atom": -0.759, "structure_is_from": "the Materials Project"}, {"formula": "Hf2TaGe2", "space_group": "P4/mbm", "share_of_atoms": 0.375, "formation_energy_eV_per_atom": -0.702, "structure_is_from": "Alexandria"}, {"formula": "Sc4Ge3", "space_group": "I-43d", "share_of_atoms": 0.175, "formation_energy_eV_per_atom": -0.928, "structure_is_from": "OQMD"}, {"formula": "HfTaGe", "space_group": "Pnma", "share_of_atoms": 0.075, "formation_energy_eV_per_atom": -0.641, "structure_is_by_analogy": true}], "energy_above_that_mixture_meV_per_atom": 39}, "structure": {"cell": {"a": 7.02, "c": 3.74}, "sites": [["Sc", "1a", 0, 0, 0], ["Hf", "4k", 0.1803, 0.3387, 0.5], ["Ta", "1c", 0.5, 0.5, 0], ["Ge", "4j", 0.1295, 0.6329, 0]], "relaxed_in": "r²SCAN", "before_relaxation": {"source": "a calculated one, made by putting other elements into a structure from the Materials Project or the Crystallography Open Database and relaxing it with the learned potential PET-OMat", "space_group": "P4/m", "cell": {"a": 7.047, "c": 3.746}, "sites": [["Sc", "1a", 0, 0, 0], ["Hf", "4k", 0.181, 0.3377, 0.5], ["Ta", "1c", 0.5, 0.5, 0], ["Ge", "4j", 0.1282, 0.6324, 0]]}}, "notes_on_the_results": {"notes": ["The formation energy is relative to hcp Sc (ferromagnetic in r²SCAN, unlike the real metal; the moments lower that metal by about 40 meV per Sc atom), hcp Hf, bcc Ta and diamond Ge.", "DFT often gives a metal weak moments that the real one lacks, so this one's may not be real."]}, "run_times": {"relaxation_and_ground_state": ["r²SCAN single point, 9 runs: from 5 s (10 atoms, 180 k-points, light settings) to 3.8 min (20 atoms, 90 k-points, spin-polarised, light settings) on 4 vCPUs, summing to 8.8 min.", "r²SCAN single point, 4 runs: from 7 s (10 atoms, 450 k-points) to 50 s (40 atoms, 64 k-points, spin-polarised, light settings) on 16 vCPUs (AMD EPYC), summing to 78 s.", "r²SCAN relaxation (10 atoms, 216 k-points, spin-polarised, 5 steps): 32 s on 4 vCPUs (AMD EPYC 9R45).", "r²SCAN single point (40 atoms, 64 k-points, spin-polarised, light settings): 6.3 min on 16 vCPUs (AMD EPYC).", "r²SCAN single point with band energies (10 atoms, 450 k-points, bands at 176 k-points, spin-polarised): 26 s on 16 vCPUs (AMD EPYC).", "r²SCAN single point with density of states (10 atoms, 108 k-points, 864-point k-mesh for the density of states, spin-polarised): 30 s on 4 vCPUs (AMD EPYC 9R45).", "r²SCAN+SOC single point with density of states (10 atoms, 108 k-points, 864-point k-mesh for the density of states): 4.5 min on 16 vCPUs (Intel Xeon).", "Together these used 4.0 vCPU-hours."]}}